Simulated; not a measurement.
{"formula": "Cu3MoO3F3", "space_group": "R3", "property": "large polarons", "method": {"name": "r²SCAN, by Fröhlich's model and Feynman's solution of it, from the band masses, the Born charges and the vibrations at Γ", "program": "dft", "known_error": "In our tests on six simple semiconductors and halides, the electrons' coupling lay within 20% of the value that follows from measurements in five (listed by Devreese, arXiv:cond-mat/0004497) and was half of it in CuCl (whose measured phonon we took from memory), and holes, edges of d or f bands and compounds of Pb, Bi or Po weren't tested."}, "notes": ["Masses are in electron masses, at the polar phonons' energy from each band edge, and α is the Fröhlich coupling. The model leaves out short-range forces, which can trap a carrier whatever its α.", "Here k is in the reciprocal vectors of the cell that is given.", "The remaining notes are on the crystal's structure and ground state.", "r²SCAN binds monovalent Cu in oxides too weakly against divalent Cu and the metal, by about 0.1 eV for each Cu atom in our test against measurement. So it makes Cu₂O unstable against CuO and Cu, though the real one is stable.", "r²SCAN puts Cu's and Ag's filled d levels too high, so such a compound's gap is typically 0.8 to 1.5 eV too narrow, and can close."], "caution": "Some of these results are doubtful; see the notes after them.", "structure": {"cell": {"a": 5.451, "c": 13.937}, "sites": [["Cu", "3a", 0, 0, 0], ["Cu", "3a", 0, 0, 0.1985], ["Cu", "3a", 0, 0, 0.5399], ["Mo", "3a", 0, 0, 0.7918], ["O", "9b", 0.0012, 0.2963, 0.8528], ["F", "9b", 0.0564, 0.6672, 0.358]], "relaxed_in": "r²SCAN", "starting_structure": "a calculated one from the Open Quantum Materials Database"}, "values": {"electron_frohlich_coupling": 1.4, "electron_polaron_binding_meV": 46, "electron_polaron_mass_m_e": 1.4, "hole_frohlich_coupling": 2.92, "hole_polaron_binding_meV": 100, "hole_polaron_mass_m_e": 10, "mean_longitudinal_polar_phonon_meV": 33}, "ground_state": {"method": "r²SCAN", "program": "dft", "energy_above_hull_meV_per_atom": 93, "magnetic_order": "none"}, "notes_on_the_results": {"notes": ["ε∞ is 9.33 and ε₀ is 17.2, and 1/ε∞ − 1/ε₀, as a mean over directions, is 0.0531. The longitudinal polar modes that screen most lie between 14 and 92 meV. One mean stands for them only roughly.", "Electrons, at the zone-boundary point k = (0, 0, 1.5): the conductivity mass is 1.1, and α uses ⟨√m⟩² = 1.2. Summed over the polar modes, α is 1.40, and with a mean phonon of 32 meV the length √(ħ/2mω) is 9.8 Å. The polaron is bound by 46.0 meV, and its mass is 1.4. By direction and band, the masses run from about 0.86 to 3.0 or more, so one mass stands for them only roughly.", "Holes, at a point near k = (0, 0, 0.7): the conductivity mass is 5.7, and α uses ⟨√m⟩² = 5.9. Summed over the polar modes, α is 2.92, and with a mean phonon of 33 meV the length √(ħ/2mω) is 4.4 Å. The polaron is bound by 99.7 meV, and its mass is 10. So heavy a carrier, with so short a length, may really be a small polaron, which this model doesn't describe. At 0.68 Å⁻¹ from this edge the band is still within 0.05 eV of it, where even the heaviest fitted mass would put it 0.18 eV away. So the band is flatter along that way than the model takes it to be, or has another valley there, and these carriers' values are rough.", "In this method a strain lowers the structure's energy, so it is mechanically unstable, and these values are for it undistorted.", "With so narrow a calculated gap, ε∞ and a light band's mass can be far off, and the polarons' values with them.", "The remaining notes are on the crystal's structure and ground state.", "The crystal's relaxation moved far from the starting structure."]}, "run_times": {"this_property": ["r²SCAN DFPT Γ-point phonons, permittivity and Born charges with their ground state (10 atoms, 6×6×6 k-mesh, further k-points of its own for the field's response): 81 s on 16 vCPUs (Intel Xeon).", "r²SCAN single point with band energies, 4 runs (10 atoms, 6×6×6 k-mesh): from 16 s (bands at 7 k-points) to 50 s (bands at 134 k-points) on 4 vCPUs (Intel Xeon), summing to 2.0 min.", "Together these used 29 vCPU-minutes."]}}